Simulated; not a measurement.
{"formula": "Li5InCl8", "space_group": "F-43m", "property": "Bader charges", "method": {"name": "r²SCAN, with Bader's analysis of the density", "program": "our DFT code", "known_error": "In our tests on over 100 crystals, our DFT code's and VASP's mean charges of an element differed by 0.01 e in the median, and by about 0.3 e at most, in perchlorates, where our DFT code's match a calculation with all the electrons."}, "notes": ["Sites are numbered by element in the order of the structure's list, and are given only where an element's atoms differ by 0.05 e or more.", "A Bader charge is not an oxidation state: in a salt it's usually smaller, and in an alloy it also counts how the atoms share the space.", "Our own script averages the atoms' charges, and gives any maximum of the density on a bond between two like atoms of a non-metal or metalloid to those atoms.", "The remaining notes are on the crystal's structure and ground state.", "The gap of a halide in r²SCAN is typically 25 to 35% too narrow, by our tests."], "values": {"mean_charges_e": {"Li": 0.91, "In": 1.72, "Cl": -0.78}, "charges_of_unlike_sites_e": {"Cl1": -0.67, "Cl2": -0.9}, "mean_basin_volumes_Å3": {"Li": 3.7, "In": 17.5, "Cl": 32.2}}, "structure": {"cell": {"a": 10.545}, "sites": [["Li", "4a", 0, 0, 0], ["Li", "16e", 0.6417, 0.6417, 0.6417], ["In", "4c", 0.25, 0.25, 0.25], ["Cl", "16e", 0.3811, 0.3811, 0.3811], ["Cl", "16e", 0.8701, 0.8701, 0.8701]], "relaxed_in": "r²SCAN", "starting_structure": "a calculated one from the Alexandria database"}, "ground_state": {"method": "r²SCAN", "program": "our DFT code", "energy_above_hull_meV_per_atom": 47, "magnetic_order": "none"}, "run_times": {"this_property": ["Our DFT code, r²SCAN single point with Bader charges (14 atoms, 5×5×5 k-mesh): 16 s on 4 vCPUs (Intel Xeon)."]}}